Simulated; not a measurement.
{"material": "amorphous Si₇₀B₁₅Y₁₅ oxide", "nominal_atomic_percent": {"B": 5.26, "O": 64.91, "Si": 24.56, "Y": 5.26}, "how_its_cells_were_made": "The learned potential PET-MAD-S 1.6 cooled 6 melts of about 98 atoms (starting temperature 4100 to 4500 K) at 110 to 120 K/ps, with its pressure corrected to DFT's, to 45% of their starting temperature, and then to 300 K in a few ps. VASP, in r²SCAN+rVV10 without spin, then relaxed each glass's atoms and volume at 0 K. Springs kept the hot anions from pairing. So fast a quench leaves more disorder than a real glass has, and the composition may really crystallise or unmix.", "cell": "Number 5 of 6. One cell's values scatter about the glass's.", "atoms_in_the_cell": {"B": 6, "O": 66, "Si": 24, "Y": 6}, "structure": {"method": "A learned potential's quench, last relaxed in r²SCAN+rVV10 by our DFT code.", "cubic_cell_side_angstrom": 11.18, "positions_angstrom": {"B": [[10.25, 2.19, 1.89], [1.53, 2.65, 8.03], [2.5, 10.33, 1.92], [4.9, 0.69, 0.33], [1.06, 3.39, 1.82], [1.92, 10.94, 5.0]], "O": [[4.32, 8.72, 0.26], [8.16, 3.44, 7.71], [2.62, 0.66, 5.81], [3.9, 2.46, 3.61], [8.07, 9.56, 2.64], [6.28, 1.42, 3.89], [4.08, 1.69, 0.93], [10.71, 0.9, 2.11], [5.88, 7.79, 8.89], [10.8, 3.04, 4.51], [5.83, 6.71, 2.56], [9.4, 7.42, 3.77], [2.74, 1.96, 8.0], [8.61, 5.91, 5.89], [6.05, 4.05, 3.24], [7.92, 10.15, 6.15], [11.02, 6.03, 5.63], [8.76, 5.57, 10.71], [9.51, 10.12, 10.42], [10.03, 10.39, 7.81], [5.76, 11.11, 0.98], [2.28, 9.08, 2.42], [9.77, 8.27, 1.25], [2.15, 7.04, 6.7], [4.35, 5.99, 7.94], [0.21, 5.28, 10.59], [10.16, 7.57, 9.98], [2.8, 7.64, 9.34], [4.09, 4.9, 1.83], [10.13, 5.39, 8.36], [1.48, 4.66, 2.06], [5.8, 9.01, 3.7], [2.13, 4.89, 5.12], [8.25, 8.53, 8.2], [2.57, 4.28, 10.97], [7.64, 8.46, 10.76], [1.14, 3.0, 9.32], [5.3, 3.3, 5.63], [6.39, 1.75, 8.63], [8.3, 3.32, 5.08], [6.53, 10.31, 9.15], [9.12, 2.65, 2.5], [2.28, 9.66, 4.97], [7.74, 3.15, 10.34], [10.54, 9.73, 3.38], [0.13, 0.63, 9.69], [8.86, 1.17, 9.06], [0.81, 2.93, 6.94], [6.58, 4.91, 0.79], [3.77, 7.56, 4.07], [5.96, 6.6, 5.23], [2.38, 10.63, 8.34], [4.72, 0.23, 7.46], [4.6, 0.61, 10.13], [0.85, 0.4, 4.39], [9.87, 8.34, 6.17], [2.13, 10.72, 0.72], [4.59, 6.29, 10.58], [2.49, 6.78, 0.73], [3.13, 0.07, 2.8], [11.05, 3.1, 1.24], [1.3, 7.36, 4.19], [1.84, 2.33, 2.29], [6.56, 5.22, 9.28], [1.94, 5.27, 8.56], [9.36, 0.83, 4.32]], "Si": [[1.41, 4.51, 9.87], [7.85, 2.4, 8.89], [1.45, 6.29, 5.41], [9.29, 2.54, 4.13], [5.66, 5.13, 2.1], [9.35, 8.6, 10.9], [5.48, 2.77, 4.14], [9.96, 11.18, 9.24], [9.66, 6.97, 5.34], [3.32, 1.61, 2.35], [3.11, 0.45, 7.37], [5.36, 6.3, 9.17], [2.79, 6.56, 8.1], [9.43, 8.7, 2.77], [3.5, 7.51, 10.84], [10.64, 0.13, 3.54], [10.09, 5.94, 9.84], [5.59, 0.4, 8.82], [5.39, 7.46, 4.04], [2.69, 5.23, 1.12], [9.01, 9.4, 7.04], [2.44, 8.44, 3.88], [7.42, 4.7, 10.61], [7.06, 8.8, 9.22]], "Y": [[1.76, 2.85, 4.9], [2.11, 0.67, 10.13], [7.14, 10.73, 4.32], [9.98, 4.16, 6.64], [6.74, 4.77, 6.14], [6.11, 9.04, 1.41]]}}, "density": {"method": "The volume that VASP's r²SCAN+rVV10 gave after the learned potential's quench.", "known_error": "It was 4% from the measured density (root mean square) in 45 oxide glasses and dense films.", "g_per_cm3": 2.77}, "thermal_conductivity": {"method": "Calculated by the harmonic theory of Allen and Feldman, in r²SCAN+rVV10 without spin, by our plane-wave PAW DFT code. That relaxed the cell's atoms again at its volume, to 0.003 eV/Å, and found its force constants by perturbation theory, at 500 eV and Γ. They were interpolated to 4×4×4 wavevectors, with the long-ranged forces of the Born charges. A mode's diffusivity sums its couplings to the others by the heat flux, and we gave that sum's delta function a Gaussian's standard deviation of 1.5 meV, which is four spacings of the lower half of the modes. The modes have Bose–Einstein statistics, and the structure is frozen at every temperature. Anharmonicity, the long free paths of sound waves, any electrons' heat and a film's interfaces are left out.", "known_error": "It usually reads low, and it failed its check on films. For about 55 bulk oxide glasses at room temperature, it gave a median 0.8 of the measured value, and 0.65 to 1.1 for eight in ten. About a quarter of those were measured as diffusivities, which we multiplied by our own heat capacities. For 19 oxide and nitride films the median was 0.8 too, but that range was 0.5 to 1.6, and it predicted the changes between one laboratory's films no better than assuming none. In–Zn and In–Ga–Zn oxides read 0.45 to 0.75, and no oxide of Hf or Zr could be checked. Other temperatures are nearly unchecked, and the cold values can be much lower still, as Si₃N₄'s was at 100 K.", "at_300_k_w_per_m_k": 0.783, "along_x_y_and_z_at_300_k_w_per_m_k": [0.833, 0.81, 0.705], "by_temperature_w_per_m_k": {"100 K": 0.427, "150 K": 0.567, "200 K": 0.662, "250 K": 0.731, "300 K": 0.783, "400 K": 0.856, "500 K": 0.903, "600 K": 0.935}}, "dielectric_response": {"method": "Perturbation theory in r²SCAN+rVV10 by our DFT code, on a shifted 2×2×2 mesh, with the ions' part from the harmonic modes at Γ. One soft mode can dominate that part in a cell.", "known_error": "These weren't themselves checked against measurements. In 356 oxide cells both constants were a median 2% above those of a method in VASP, whose static constant erred by about 25% against measured oxides. That one was 1.6 to 1.8 times too high for five of nine films with much La or Zr, and only 0.4 to 0.6 of the four highest measured constants, those of Nb₂O₅, SrTa₂O₆, LaLuO₃ and a bismuth borate.", "electronic_dielectric_constant": 2.47, "static_dielectric_constant": 6.09, "mean_born_charges_e": {"B": 2.23, "O": -1.71, "Si": 3.26, "Y": 3.57}}, "run_times": ["r²SCAN+rVV10 relaxation, perturbation theory with a field and Allen–Feldman sums in our DFT code (102 atoms): 422 s on 16 vCPUs (AMD EPYC)."]}